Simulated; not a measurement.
{"step": "CH2OH* → HCHO* + H*", "face": "tetragonal WSi₂(112)", "about": "Part of a network of reactions for the thermal atomic layer deposition of WSi2 on itself. The slab was cut from the crystal at rev-vdW-DF2's lattice (a = 3.226, c = 7.858 Å), and is 8.4 Å thick, with its lowest 57% of atoms held and Si outermost. In rev-vdW-DF2 it had the lowest surface energy of 19 endings of 9 low-index faces that aren't polar, each in its smallest cell, at chemical potentials midway between those of the film's equilibria with its two neighbouring solids. In rev-vdW-DF2's tests of this slab with Cl, CO and an adatom, a finer k-mesh than the energies' moved an energy of adsorption by up to 0.005 eV (0.3%), a wider cell (where the site was the same) by 0.04 eV (2.4%), and more held layers by 0.09 eV (5.5%), where the percentages are of those energies' mean size. Its outer atoms shift off their symmetric places, in patterns that lie within 0.02 eV a cell of one another. The film is taken to be this form of the crystal, though it may grow in another, or be amorphous.", "method": "Plane-wave PAW DFT in our DFT code. rev-vdW-DF2 made the structures and vibrations, from starts that learned potentials proposed, and r²SCAN+rVV10, optB88-vdW and RPBE are single points on those structures. optB88-vdW is close kin to rev-vdW-DF2, so their agreement shows little, and RPBE has no dispersion, so it binds large fragments too weakly. A star marks what is adsorbed. Each fragment is alone in its cell on a clean face, where a film that grows is crowded and rough. Energies are electronic, with no zero-point energy unless they say so. The slab is W24Si60, with its lowest 48 atoms held, in a cell of 1.24 nm² by 25 Å, with a dipole correction. Its k-mesh is 2×2 shifted for structures and 3×3 for energies, which are extrapolated from a Gaussian smearing of 0.2 eV. Each energy had a search for lower electronic states. rev-vdW-DF2's also tested for a magnet, and the other methods have spin only where it found one. Wavenumbers are with the slab held still, so by the reduced mass the stretch of a bond to one of its atoms is too low, by up to about half where that atom is much the lighter. Reactants and products are each at their lowest found, and apart, from runs that aren't among those timed here. Atoms count as bonded within 1.22 times the sum of their covalent radii plus 0.1 Å, and hollows of different stacking aren't told apart.", "search": "The learned potential PET-MAD began 18 scans and 40 guesses with the bonds half made, and refined the lowest, which it also tried at 24 other places. Another learned potential climbed from 32 copies of the lowest tops. DFT tried 2 of the lowest paths, and a lower one may exist. Moves between sites and conformers are taken to be faster than the step. One calculator jumped between all these structures, which is the likely cause of any warning on its trajectory's energy.", "known_errors": ["Against 15 barriers of small molecules on Ru, Rh, Ir and NiAl, derived from measurements (three are those of functionals that match molecular beams, one of them RPBE), the mean absolute error was 0.41 eV (46% of the mean size) in rev-vdW-DF2, 0.50 (55%) in r²SCAN+rVV10, 0.35 (39%) in optB88-vdW and 0.16 (18%) in RPBE. On average rev-vdW-DF2 put the 7 from the gas 0.56 eV (77%) too low, the 5 splittings on the surface 0.29 eV (31%) too low and the 3 recombinations 0.28 eV (22%) too high. In rev-vdW-DF2, 29 differences between them of over 0.2 eV (0.87 on average) were 58% off, and 86% had the right sign. So rev-vdW-DF2 missed our pass mark (0.2 eV and 25%, with differences under 50% off and 85% right in sign). RPBE met it. Trends between faces are barely tested. No measured case had a halogen, a precursor or a large ligand, or was on Mo or a silicide.", "A random 162 steps were searched again on PET-MAD alone, about three times as hard and from another seed. In rev-vdW-DF2 its top was over 0.1 eV lower (about 14% of a typical barrier) in 24, and that much higher in 11. Only 10 of the lower ones were converged saddles that lead to the products, and those were at most 0.5 eV lower.", "As a test of the program alone, VASP made r²SCAN+rVV10 single points on the same structures for 1099 steps of smaller fragments without spin. Its barriers differed from our DFT code's by a mean 0.004 eV (0.6% of their mean size), and by at most 0.03."], "outcome": "The top is a saddle that was converged on DFT's forces, with a negative curvature along its mode. DFT relaxations from its two sides gave the structures before and after it. Those could stop at 0.05 eV/Å, so either may be a shelf and no true minimum.", "top_above_the_reactants_eV": {"rev-vdW-DF2": 0.77, "r²SCAN+rVV10": 0.82, "optB88-vdW": 0.79, "RPBE": 1.02, "range": "0.25 eV, 29% of their mean size (0.05 eV without RPBE)"}, "reaction_energy_eV": {"rev-vdW-DF2": -0.7, "r²SCAN+rVV10": -0.78, "optB88-vdW": -0.76, "RPBE": -0.51, "range": "0.27 eV, 39% of their mean size (0.08 eV without RPBE)", "signs": "agree"}, "rates": {"about": "By transition-state theory, at kT/h over the highest in free energy of the top and the two sides, with no tunnelling, diffusion or count of equivalent paths. Where two fragments meet, a constant is per site, and is to be multiplied by both coverages. The adsorbate's atoms vibrate harmonically on a rigid slab, with imaginary modes and those under 50 cm⁻¹ raised to that, which understates the entropy of what is loosely bound.", "°C": [200, 300, 400], "forward": {"rev-vdW-DF2_zero_point_change_to_the_top_eV": -0.17, "rev-vdW-DF2_prefactor_over_the_top_at_300_°C_per_s": "6.6e+11", "log10_rate_constant_per_s": {"rev-vdW-DF2": [5.3, 6.5, 7.3], "r²SCAN+rVV10": [4.9, 6.1, 7.0], "optB88-vdW": [5.2, 6.4, 7.2], "RPBE": [2.7, 4.3, 5.4], "range": [2.6, 2.2, 1.9], "range_without_RPBE": [0.4, 0.4, 0.3]}}, "backward": {"rev-vdW-DF2_zero_point_change_to_the_top_eV": -0.08, "rev-vdW-DF2_prefactor_over_the_top_at_300_°C_per_s": "7.6e+12", "log10_rate_constant_per_s": {"rev-vdW-DF2": [-2.0, 0.6, 2.5], "r²SCAN+rVV10": [-3.4, -0.5, 1.5], "optB88-vdW": [-2.8, 0.0, 1.9], "RPBE": [-2.7, 0.1, 2.0], "range": [1.4, 1.1, 1.0], "range_without_RPBE": [1.4, 1.1, 1.0]}}}, "in_rev-vdW-DF2": {"apart": {"CH2OH*": "C to 1 Si", "HCHO*": "C to 1 Si; O to 1 Si", "H*": "H to 1 Si"}, "along_the_path": {"before": {"eV_against_the_top_on_the_structures_mesh": -0.75, "parting_O4–H5_Å": 0.98, "bonded": "C to 1 Si"}, "top": {"eV_against_the_top_on_the_structures_mesh": 0.0, "parting_O4–H5_Å": 1.22, "bonded": "C to 1 Si; O to 1 Si; H to 1 Si"}, "after": {"eV_against_the_top_on_the_structures_mesh": -1.38, "parting_O4–H5_Å": 2.9, "bonded": "C to 1 Si; O to 1 Si; H to 1 Si"}}, "at_the_top": {"bonds_to_the_slab_Å": {"C1–Si(s)": [1.95], "O4–Si(s)": [1.8], "H5–Si(s)": [1.87]}, "own_bonds_Å": {"C1–H2": 1.1, "C1–H3": 1.1, "C1–O4": 1.48, "O4–H5": 1.22}, "bader_charge_e": -1.06, "bader_charges_e": {"C1": -0.21, "H2": 0.04, "H3": 0.04, "O4": -1.2, "H5": 0.27}, "work_function_eV": {"clean": 4.63, "with_it": 4.31}, "largest_move_of_a_slab_atom_Å": 0.45, "wavenumbers_cm-1": "1351i 145 166 319 433 532 714 746 815 1130 1186 1255 1392 2956 3028", "structure_Å": "C1 0.00 0.00 1.68; H2 0.56 0.85 2.09; H3 -0.23 -0.74 2.46; O4 -1.29 0.53 1.18; H5 -1.75 1.66 1.27; Si(s) 0.88 -0.68 0.07; Si(s) -1.91 -0.04 -0.42; Si(s) -2.65 2.83 0.12"}}, "run_times": ["a search for a fragment's poses with the learned potential PET-MAD (89 atoms): 278 s on 16 vCPUs (AMD EPYC).", "a search for a step's saddles with the learned potential PET-MAD (89 atoms): 958 s on 16 vCPUs (AMD EPYC).", "rev-vdW-DF2 search for a saddle and its ends in our DFT code, with the learned potential PET-MAD choosing the steps (89 atoms): 603 s on 16 vCPUs (AMD EPYC).", "rev-vdW-DF2 relaxation of a slab in our DFT code (84 atoms): 26 s on 16 vCPUs (AMD EPYC).", "rev-vdW-DF2 single point on a slab in our DFT code, with a search for lower electronic states, 3 runs (84 to 89 atoms): 16 to 298 s each on 16 vCPUs (AMD EPYC).", "r²SCAN+rVV10 single point on a slab in our DFT code, with a search for lower electronic states, 2 runs (84 to 89 atoms): 82 to 138 s each on 16 vCPUs (AMD EPYC).", "optB88-vdW single point on a slab in our DFT code, with a search for lower electronic states, 2 runs (84 to 89 atoms): 29 to 42 s each on 16 vCPUs (AMD EPYC).", "RPBE single point on a slab in our DFT code, with a search for lower electronic states, 2 runs (84 to 89 atoms): 19 to 28 s each on 16 vCPUs (AMD EPYC).", "searches for saddles and their ends with a learned potential, and not DFT (89 atoms): 21 s on one shared H100.", "rev-vdW-DF2 force constants of an adsorbate by finite differences in our DFT code (89 atoms): 457 s on 16 vCPUs (AMD EPYC)."]}